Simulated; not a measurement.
{"formula": "Ba2CuTaO6", "space_group": "Fm-3m", "property": "lattice thermal conductivity", "of": {"temperature_K": 600}, "method": {"name": "the phonons' Boltzmann equation with three-phonon, four-phonon and isotope scattering but none by spins, and wave-like tunnelling between branches, on forces from r²SCAN", "program": "The DFT code, phono3py 4.13 and FourPhonon 1.3, with our own scripts for the force constants", "known_error": "In our test of r²SCAN near 300 K on 44 crystals that are bonded in three dimensions, it lay typically 13% above single crystals' measured values and 50% above polycrystals', and one in ten was off by a factor of 2. None of those was a metal or a magnet, or held hydrogen."}, "notes": ["The crystal is taken as perfectly ordered, and any mixing of its elements on one kind of site, as in a solid solution, would usually lower the conductivity, and greatly if their masses differ widely.", "The conductivity is a mean over directions, for the perfect lattice as it is at 0 K, whether or not that survives to this temperature.", "The force constants were fitted to the forces in 26 randomly displaced supercells, with Born charges found by perturbation theory with PBEsol+U, on the crystal as relaxed in that, with a U of 7 eV on Cu.", "The strongest bonds set the cubic forces' share, which says little of a loosely held atom.", "The carriers' medians are weighted by the heat that each mode carries, and that of the free path needn't be the product of the other two. These medians follow whichever modes still carry the heat, so more scattering can raise them.", "Branches are counted from the lowest at each wavevector.", "The phonons' mesh has 729 wavevectors, and a listed mode's share of the heat is that of all its equivalent wavevectors together. The modes nearest Γ also stand for the longer waves that the mesh misses, so their shares, and those of the lowest frequencies, depend on the mesh.", "Tunnelling between branches is in the conductivity, and is left out of the shares of the heat and of the medians.", "The heat capacity and the diffusivity too are the vibrations' alone.", "Wavevectors q are in the reciprocal axes of the conventional cell.", "The values leave out spin–orbit coupling.", "The remaining notes are on the crystal's structure and ground state.", "r²SCAN can choose the wrong magnetic order, or give one to a crystal that really has none."], "caution": "The crystal's structure or ground state is in some doubt; see the notes after the results.", "structure": {"cell": {"a": 8.064}, "sites": [["Ba", "8c", 0.25, 0.25, 0.25], ["Cu", "4a", 0, 0, 0], ["Ta", "4b", 0.5, 0.5, 0.5], ["O", "24e", 0.253, 0, 0]], "relaxed_in": "r²SCAN", "starting_structure": "a calculated one from the Alexandria database"}, "values": {"conductivity_W_per_m_K": 3.8, "isotopically_pure_conductivity_W_per_m_K": 3.8, "conductivity_in_100_nm_grains_W_per_m_K": 3.0, "frequency_below_which_heat_is_carried_in_100_nm_grains_cm-1": {"50%": 83, "90%": 346}, "percent_of_heat_by_the_lowest_three_branches_in_100_nm_grains": 59, "lattice_thermal_diffusivity_mm2_per_s": 1.3, "isochoric_heat_capacity_MJ_per_m3_K": 3.0, "heat_carriers": {"median_free_path_nm": 15, "median_speed_km_per_s": 2.9, "median_lifetime_ps": 4.7, "percent_of_heat_capacity_that_carries_half_the_heat": 0.96}, "frequency_below_which_heat_is_carried_cm-1": {"50%": 73, "90%": 320}, "percent_of_heat_by_frequency_cm-1": {"0 to 50": 35, "50 to 100": 29, "100 to 150": 8, "150 to 200": 8, "200 to 250": 3, "250 to 300": 4, "300 to 350": 5, "350 to 400": 5, "over 400": 3}, "percent_of_heat_by_branch": {"1": 19, "2": 22, "3": 26, "4": 1, "5": 1, "6": 2, "7 to 30": 28}, "modes_that_carry_the_most_heat": [{"branch": 3, "at": "q = (1/9, 1/9, 1/9)", "equivalent_wavevectors": 8, "frequency_cm-1": 47, "speed_km_per_s": 5.7, "lifetime_ps": 16, "percent_of_heat": 10.0}, {"branch": 1, "at": "q = (2/9, 0, 0)", "equivalent_wavevectors": 6, "frequency_cm-1": 33, "speed_km_per_s": 3.4, "lifetime_ps": 34, "percent_of_heat": 5.0}, {"branch": 2, "at": "q = (2/9, 0, 0)", "equivalent_wavevectors": 6, "frequency_cm-1": 33, "speed_km_per_s": 3.4, "lifetime_ps": 34, "percent_of_heat": 5.0}, {"branch": 3, "at": "q = (1/3, 1/9, 1/9)", "equivalent_wavevectors": 24, "frequency_cm-1": 83, "speed_km_per_s": 4.8, "lifetime_ps": 4.8, "percent_of_heat": 4.4}, {"branch": 3, "at": "q = (2/9, 2/9, 0)", "equivalent_wavevectors": 12, "frequency_cm-1": 73, "speed_km_per_s": 5.1, "lifetime_ps": 7.0, "percent_of_heat": 4.0}, {"branch": 1, "at": "q = (1/9, 1/9, 1/9)", "equivalent_wavevectors": 8, "frequency_cm-1": 25, "speed_km_per_s": 3.0, "lifetime_ps": 17, "percent_of_heat": 2.9}, {"branch": 2, "at": "q = (1/9, 1/9, 1/9)", "equivalent_wavevectors": 8, "frequency_cm-1": 25, "speed_km_per_s": 3.0, "lifetime_ps": 17, "percent_of_heat": 2.9}, {"branch": 2, "at": "q = (1/3, 1/9, 1/9)", "equivalent_wavevectors": 24, "frequency_cm-1": 50, "speed_km_per_s": 2.9, "lifetime_ps": 8.4, "percent_of_heat": 2.9}], "heat_capacity_weighted_anharmonic_linewidth_percent_of_frequency": 4.0, "cubic_forces_at_classical_thermal_displacements_percent_of_harmonic": 24, "four_phonon_percent_of_heat_carrying_phonons_scattering": 10, "tunnelling_percent_of_conductivity": 11}, "ground_state": {"method": "r²SCAN", "program": "dft", "energy_above_hull_meV_per_atom": 36, "magnetic_order": "antiferromagnetic"}, "notes_on_the_results": {"notes": ["The forces are those of the antiferromagnetic state that was calculated, at 0 K. Its spins then have less symmetry than the crystal, so the fit averages the force constants over their domains, and misses the harmonic forces by 1.9%. Heat that the spins carry is left out, and so is their scattering of phonons. That scattering would lower the lattice's part, above all where the spins are disordered. In our test at 300 K, MnF₂, MnO and MnTe, and NiO and Fe₂O₃ with a U, came out at 0.7 to 1.4 times their measured conductivities, but Cr₂O₃ at 3.4 times.", "The conductivity would be 10% higher without four-phonon scattering, and unchanged in the relaxation-time approximation.", "Our own correction for the longest sound waves, which phono3py's mesh samples poorly, gives 12% of the conductivity.", "The grains' walls are taken to scatter every phonon. The conductivity in grains includes 0.41 W/(m K) of tunnelling, which was calculated again with the walls' scattering added to the modes' widths.", "Tunnelling isn't calculated again for the mean values without four-phonon scattering and with one isotope of each element, but is held at 0.41 W/(m K).", "By the fitted force constants, the lowest optical mode at Γ is 130 cm⁻¹, with 100% of its kinetic energy on Ba; and the lowest mode of the waves that double the cell, at L, is 81 cm⁻¹, moving the atoms mostly across the wavevector, with 59% of its kinetic energy on Ba and 34% on Ta. A mode can be low because its atoms are heavy, so these shares needn't show which atom is held most loosely.", "A separate calculation of its harmonic spectrum, by frozen waves, found no imaginary mode at its own wavevectors.", "The remaining notes are on the crystal's structure and ground state.", "Without a U, the gap in r²SCAN of a compound with moments on an open d shell can be several times too narrow."]}, "run_times": {"this_property": ["Drawing of randomly displaced supercells: 1 s on 4 vCPUs (AMD EPYC).", "r²SCAN single point, 30 runs (spin-polarised): from 21 s (60 atoms, 2×2×2 k-mesh) to 82 s (100 atoms, 12 k-points) on 16 vCPUs, summing to 21 min.", "PBEsol+U single point, 8 runs (20 atoms, spin-polarised): from 14 s (32 k-points) to 31 s (196 k-points) on 4 vCPUs (AMD EPYC), summing to 3.0 min.", "PBEsol+U search for the lowest filling of the orbitals (20 atoms, 16 k-points, spin-polarised, light settings): 45 s on 4 vCPUs (AMD EPYC).", "PBEsol+U relaxation (20 atoms, 108 k-points, spin-polarised, 5 steps): 23 s on 16 vCPUs (AMD EPYC).", "PBEsol+U single point with band energies, 2 runs (20 atoms, 196 k-points, spin-polarised): 15 s (bands at 33 k-points) and 20 s (bands at 69 k-points) on 16 vCPUs (AMD EPYC).", "PBEsol+U DFPT permittivity and Born charges with their ground state (20 atoms, 196 k-points, further k-points of its own for the field's response, spin-polarised): 3.8 min on 16 vCPUs (AMD EPYC).", "phono3py and FourPhonon, phonon Boltzmann transport with three-phonon scattering and randomly sampled four-phonon processes, after a fit of force constants to given forces (10 atoms, 729 three-phonon q-points): 79 s on 16 vCPUs (AMD EPYC).", "Together these used 7.5 vCPU-hours."]}}